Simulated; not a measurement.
{"formula": "Y2O3", "space_group": "Pnma", "property": "electronic permittivity and Born charges", "method": {"name": "HSE06 perturbation theory, with the ions held, on the structure from r²SCAN", "program": "dft", "known_error": "In our tests of HSE06 on 19 crystals without moments, the electronic permittivity was typically 2% from the measured one, and at worst 35% too low."}, "notes": ["The indices and the reflectance, at normal incidence, hold well below the gap and above the vibrations, and the polarisability is by Clausius and Mossotti's relation. A single permittivity is a mean over directions, and the single index and the reflectance follow from the mean electronic permittivity. The principal indices are listed lowest first, and the birefringence is their spread.", "Tensors have x along a and y in the plane of a and b, and a Born tensor is that of the atom at its site's listed position, with a row for each direction of the field. An element's sites are numbered in the structure's order.", "The structure's stability wasn't tested in HSE06.", "The remaining notes are on the crystal's structure and ground state.", "The gap in r²SCAN is typically 20 to 30% too narrow, by our tests."], "caution": "The crystal's structure or ground state is in some doubt; see the notes after the results.", "values": {"electronic_permittivity": 4.12, "refractive_index": 2.03, "principal_refractive_indices": [2.007, 2.021, 2.059], "birefringence": 0.053, "reflectance_below_the_gap": 0.115, "electronic_polarisability_Å3_per_formula_unit": 7.79, "electronic_permittivity_tensor": [[4.03, 0, 0], [0, 4.24, 0], [0, 0, 4.09]], "born_charges_e": [{"site": "Y1", "mean": 3.82, "tensor": [[3.64, 0, -0.05], [0, 4.12, 0], [-0.09, 0, 3.7]]}, {"site": "Y2", "mean": 3.67, "tensor": [[3.63, 0, -0.08], [0, 3.74, 0], [-0.21, 0, 3.66]]}, {"site": "O1", "mean": -2.47, "tensor": [[-2.68, 0, -0.23], [0, -2.32, 0], [-0.35, 0, -2.42]]}, {"site": "O2", "mean": -2.51, "tensor": [[-2.38, 0, 0.19], [0, -2.79, 0], [0.25, 0, -2.37]]}, {"site": "O3", "mean": -2.51, "tensor": [[-2.21, 0, -0.08], [0, -2.74, 0], [-0.17, 0, -2.57]]}]}, "measured": ["Measured on Y2O3 (Ia-3): electronic permittivity 3.7 (square of refractive index).", "Measured on Y2O3 (Ia-3): electronic permittivity 3.7 (from n squared).", "Measured on Y2O3 (Ia-3): refractive index 1.9 (infrared).", "Measured on Y2O3 (bixbyite, Ia-3): refractive index 1.91 (at 589 nm).", "Measured on Y2O3 (Ia-3): refractive index 1.92 (at 589 nm)."], "structure": {"cell": {"a": 5.975, "b": 3.315, "c": 12.926}, "sites": [["Y", "4c", 0.1822, 0.25, 0.198], ["Y", "4c", 0.2594, 0.25, 0.9492], ["O", "4c", 0.0255, 0.25, 0.3916], ["O", "4c", 0.1287, 0.25, 0.7806], ["O", "4c", 0.3614, 0.25, 0.5631]], "relaxed_in": "r²SCAN", "starting_structure": "a calculated one from the Materials Cloud three-dimensional crystals database, as copied in the data set Massive Atomic Diversity"}, "ground_state": {"method": "r²SCAN", "program": "dft", "energy_above_hull_meV_per_atom": 101, "magnetic_order": "none"}, "notes_on_the_results": {"notes": ["The remaining notes are on the crystal's structure and ground state.", "The crystal lies 101 meV per atom above another structure of this formula, a measured one (COD 1513300) in space group Ia-3."]}, "run_times": {"this_property": ["HSE06 single point (20 atoms, 12 k-points): 14 s on 16 vCPUs (AMD EPYC).", "HSE06 DFPT permittivity and Born charges with their ground state (20 atoms, 12 k-points): 4.1 min on 16 vCPUs (AMD EPYC).", "Together these used 70 vCPU-minutes."]}}